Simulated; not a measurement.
{"formula": "BaNdFe2O5", "space_group": "Pmma", "property": "refractive index and optical absorption", "method": {"name": "r²SCAN+U by independent particles, moved to HSE06's gap, without excitons, local fields, phonons or spin–orbit coupling", "program": "our DFT code", "known_error": "We have no test on magnets or with 4f electrons held in the core, and in our tests on 54 other crystals with direct gaps over 1.2 eV, it missed the refractive index measured below the gap by 3% on average."}, "notes": ["In a magnet one shift for all transitions is crude, and those within an ion's own shell, which colour many such crystals, are missing. The 4f electrons of Nd are held in the core, so every transition from or to them is missing, and the real crystal can absorb light below these onsets.", "The onsets share the error of HSE06's gap. In our tests on 44 magnetic insulators of 3d metals, HSE06 missed the measured gap, mostly an edge of absorption, by 0.7 eV on average, and was usually too wide.", "The remaining notes are on the crystal's structure and ground state.", "A measured crystal that otherwise matches it is reported with a distortion to a lower symmetry, which the calculated one lacks.", "Nd is calculated as trivalent, with its 4f electrons held in the core, so their moment and levels are left out. Its PAW file is pslibrary's, regenerated with an added f projector that was set by agreement with VASP.", "In our tests on oxides, the gap in r²SCAN with a U missed measured ones by 0.5 eV on average, and was about as often too wide as too narrow.", "r²SCAN+U can choose the wrong magnetic order, or give one to a crystal that really has none."], "caution": "Some of these results are doubtful; see the notes after them.", "structure": {"cell": {"a": 8.189, "b": 3.89, "c": 7.67}, "sites": [["Ba", "2a", 0, 0, 0], ["Nd", "2c", 0, 0, 0.5], ["Fe", "2f", 0.25, 0.5, 0.2489], ["Fe", "2f", 0.25, 0.5, 0.7366], ["O", "2e", 0.25, 0, 0.3072], ["O", "2e", 0.25, 0, 0.6866], ["O", "2f", 0.25, 0.5, 0.004], ["O", "4j", 0.0137, 0.5, 0.3021]], "relaxed_in": "r²SCAN+U (U = 2.5 eV on Fe)", "starting_structure": "a measured one from the Crystallography Open Database"}, "values": {"refractive_index_at_long_wavelengths": 2.18, "electronic_permittivity": 4.73, "refractive_index_at_589_nm": 2.28, "refractive_index_at_589_nm_by_polarisation": {"along a": 2.31, "along b": 2.27, "along c": 2.26}, "birefringence_at_long_wavelengths": 0.03, "birefringence_at_589_nm": 0.051, "abbe_number": null, "onset_of_direct_absorption_at_1_per_μm_eV": 2.4, "onset_above_band_gap_eV": 0.57, "onset_of_direct_absorption_at_10_per_μm_eV": 3.38, "direct_absorption_at_589_nm_per_μm": 0.19, "efficiency_of_an_ideal_solar_cell_0.5_μm_thick_by_direct_absorption_percent": 8.9}, "ground_state": {"method": "r²SCAN+U", "program": "our DFT code", "energy_above_hull_meV_per_atom": 2, "magnetic_order_without_4f_moments": "antiferromagnetic"}, "notes_on_the_results": {"notes": ["Every transition is moved up by 0.56 eV, which makes the least direct gap 1.84 eV, as in HSE06. That is also its band gap, to within 0.02 eV.", "The transition across r²SCAN+U's least direct gap is weak: its Kane energy 2|p|²/m is 0.02 eV, as a mean over polarisations (0.05 along a, 0.00 along b and 0.00 along c). The first transition at that point whose mean Kane energy is 1 eV or more lies 1.77 eV higher.", "Direct absorption that is under 1 per μm, but can still matter in a thick piece, begins at the least direct gap of 1.84 eV.", "Some polarisation reaches 1 per μm at 2.38 eV, but from 2.65 to 2.91 eV none does, and only at 3.32 eV do they all. By axis, it is first reached at 2.38 eV along a, 2.42 eV along b and 3.18 eV along c. In between, the strongest absorption falls back to 0.43 per μm, at 2.79 eV.", "Up to 9 eV, the mean ε₂, smoothed, has peaks of 0.22 at 2.5 eV and 4.7 at 4.6 eV.", "Light of 589 nm lies above the direct gap, so the index there is the real part of a complex one, which we haven't tested and which can change fast with the wavelength. The mean index rises by 0.0476 from 656 to 486 nm, for an Abbe number of 26.9, which doesn't count, since the crystal absorbs at or near those wavelengths.", "Sunlight (AM1.5G) offers 18.8 mA/cm² above the band gap of 1.83 eV, of which a film 500 nm thick on a mirror, with no reflection at its front, absorbs 6.4. With only the radiative loss of a perfect absorber with that gap, a film's efficiency would be 8.9%.", "A weaker band lies below the main absorption, and the onset at 1 per μm may be either's.", "The remaining notes are on the crystal's structure and ground state.", "The crystal's relaxation began in space group Pmc2_1 with 18 atoms in the primitive cell, and ended within 0.03 Å of the higher symmetry of space group Pmma.", "The lowest calculated mixture of competing phases rests on the fitted energy of Fe, with which that metal's compounds are usually off by 0.1 eV for each of its atoms, and seldom by over 0.3. Alloys and other metal-rich compounds of Fe are left out in r²SCAN+U, and one of them might lower the mixture."]}, "run_times": {"this_property": ["Our DFT code, HSE06 single point with band energies (36 atoms, 3×3×3 k-mesh, bands at 8 k-points, spin-polarised): 17 min on 32 vCPUs (AMD EPYC).", "Our DFT code, r²SCAN+U single point with independent-particle optics, 2 runs (36 atoms, 96 k-points, spin-polarised): 70 s (1 k-point for the optics, 126 empty bands) and 44 min (186 empty bands) on 16 vCPUs (AMD EPYC).", "Together these used 21 vCPU-hours."]}}